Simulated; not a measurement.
{"formula": "Cs2NaInI6", "space_group": "Fm-3m", "property": "electric field gradients and quadrupole couplings", "method": {"name": "r²SCAN+rVV10", "program": "dft", "known_error": "In our tests on 74 crystals, 83 quadrupole couplings of various elements lay typically 10% from the measured ones, and within 25% four times in five, though small ones can be far off."}, "notes": ["The gradients are for atoms at rest. Vzz is the tensor's principal value of largest size. A coupling is the size of eQVzz/h, for the isotope's tabulated quadrupole moment Q (Stone, IAEA, INDC(NDS)-0833, 2021).", "Spin–orbit coupling is left out, which can move the gradients at and beside In and I. In our tests it moved some heavy elements' by next to nothing, and Bi's in Bi₂Se₃ by over half.", "The remaining notes are on the crystal's structure and ground state.", "The gap of a halide in r²SCAN+rVV10 is typically 25 to 35% too narrow, by our tests.", "With spin–orbit coupling a gap in r²SCAN+rVV10 is usually too narrow, so it needn't be nearer the real one than the gap without."], "structure": {"cell": {"a": 11.955}, "sites": [["Cs", "8c", 0.25, 0.25, 0.25], ["Na", "4a", 0, 0, 0], ["In", "4b", 0.5, 0.5, 0.5], ["I", "24e", 0.2572, 0, 0]], "relaxed_in": "r²SCAN+rVV10", "starting_structure": "a calculated one from the Alexandria database"}, "values": {"sites": {"Cs": {"Vzz_1e21_V_per_m2": 0.0}, "Na": {"Vzz_1e21_V_per_m2": 0.0}, "In": {"Vzz_1e21_V_per_m2": 0.0}, "I": {"Vzz_1e21_V_per_m2": 39.7, "asymmetry": 0.0, "Vzz_axis": "along ⟨100⟩ (along its bonds to In and Na)", "isotope": "127I", "quadrupole_coupling_size_MHz": 661, "highest_NQR_line_MHz": 198}}}, "ground_state": {"method": "r²SCAN+rVV10", "program": "dft", "energy_above_hull_meV_per_atom": 26, "magnetic_order": "none"}, "notes_on_the_results": {"notes": ["Among the atoms of I, Vzz lies along 3 different directions.", "By Löwdin's projections, I's p orbital along the axis of Vzz holds 1.62 electrons, and the two across it 1.88 each on average. These counts move charge from anions to cations, so they compare only between sites with like neighbours, and to about 0.03 electron. In our tests such counts followed large changes of a gradient, but not always those of about 10%."]}, "run_times": {"this_property": ["r²SCAN+rVV10 single point with electric field gradients (10 atoms, 5×5×5 k-mesh): 22 s on 4 vCPUs (Intel Xeon).", "r²SCAN+rVV10 single point (10 atoms, 5×5×5 k-mesh): 30 s on 4 vCPUs (Intel Xeon).", "Together these used 3.5 vCPU-minutes."]}}